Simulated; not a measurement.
{"formula": "Cs2Yb2BiAs", "space_group": "P4mm", "property": "effective masses", "method": {"name": "r²SCAN+rVV10 without spin–orbit coupling or phonons, as the bare bands' conductivity masses, averaged over each edge's carriers at 300 K", "program": "The DFT code and BoltzTraP2 26.3.1"}, "notes": ["A carrier's mass is the harmonic mean over directions.", "The distance to the next band is the least at one k-point, among the states within 0.1 eV of the edge.", "Spin–orbit coupling on its heavy atoms can change the masses markedly.", "Values are capped at 50 mₑ. A heavier mass is only rough, and the interpolation's noise can make it far too light.", "Coordinates of k are in the reciprocal axes of the conventional cell.", "The remaining notes are on the crystal's structure and ground state.", "r²SCAN binds trivalent Yb too weakly, by about 0.6 eV for each Yb atom beyond its usual error, and divalent YbCl₂ by 0.4, in our tests against measurement.", "r²SCAN puts ytterbium's filled 4f states too high, so the real gap may be much wider than r²SCAN's.", "With spin–orbit coupling a gap in r²SCAN+rVV10 is usually too narrow, so it needn't be nearer the real one than the gap without."], "caution": "Some of these results are doubtful; see the notes after them.", "structure": {"cell": {"a": 5.222, "c": 8.666}, "sites": [["Cs", "1a", 0, 0, 0], ["Cs", "1b", 0.5, 0.5, 0.2586], ["Yb", "2c", 0.5, 0, 0.6509], ["Bi", "1a", 0, 0, 0.4421], ["As", "1b", 0.5, 0.5, 0.8087]], "relaxed_in": "r²SCAN+rVV10", "starting_structure": "a calculated one from the Open Quantum Materials Database"}, "values": {"electron_mass_mₑ": 0.41, "electron_masses_by_direction_mₑ": {"in the ab plane": 0.33, "along c": 0.8}, "electron_density_of_states_mass_mₑ": 0.43, "effective_density_of_conduction_states_at_300_K_per_cm3": 7e+18, "conduction_bottom_at": "Γ", "distance_to_the_next_conduction_band_eV": 0.1, "hole_mass_mₑ": "over 50", "hole_masses_by_direction_mₑ": {"in the ab plane": "over 50", "along c": "over 50"}, "hole_density_of_states_mass_mₑ": "over 50", "valence_top_at": "near k = (0.32, 0.32, 0.48)", "distance_to_the_next_valence_band_eV": 0.0}, "ground_state": {"method": "r²SCAN+rVV10", "program": "dft", "energy_above_hull_meV_per_atom": 69, "magnetic_order": "none"}, "notes_on_the_results": {"notes": ["Holes, whose edge lies at a point near k = (0.32, 0.32, 0.48): 100 mₑ in the ab plane and 770 along c, with a harmonic mean of 140. Their density-of-states mass, with all bands and valleys, is 79 mₑ. At the edge's own wavevector, the next band lies 0.02 eV lower. Among the states within 0.1 eV of the edge, that vertical distance falls to zero.", "HSE06 puts the valence top at M, so the holes' masses may differ from these.", "The gap of these bands, 0.13 eV, is well under HSE06's, 1.44, so their edges may be other states than the real ones, or have other shapes.", "r²SCAN+rVV10 puts ytterbium's filled 4f states too high, so the holes here may be theirs where a real crystal's aren't.", "The remaining notes are on the crystal's structure and ground state.", "Spin–orbit coupling takes the ground state's density of states at the Fermi level from 0.00 to 10.88 per eV per atom."], "on_the_method": {"known_error": "We have no test on bands as narrow as its holes', whose masses depend strongly on the functional, and whose real carriers often hop as small polarons."}}, "run_times": {"this_property": ["r²SCAN+rVV10 single point with band energies, 5 runs (6 atoms, 100 k-points): from 15 s (bands at 1 k-point) to 40 s (bands at 91 k-points) on 4 vCPUs (Intel Xeon), summing to 2.4 min.", "r²SCAN+rVV10 single point with band energies, 2 runs (6 atoms, 100 k-points, bands at 320 k-points): 16 to 21 s each on 16 vCPUs (Intel Xeon).", "BoltzTraP2, band interpolation and Boltzmann transport (6 atoms, 16 bands, 222 irreducible k-points): 11 s on 4 vCPUs (AMD EPYC).", "Together these used 20 vCPU-minutes."]}}